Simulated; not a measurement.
{"formula": "K3PmY2S6", "space_group": "C2/m", "property": "relaxed structure and formation energy", "method": {"name": "r²SCAN+rVV10", "program": "our DFT code"}, "notes": ["A learned potential took the relaxation's first steps, and DFT finished it. No distortion of lower symmetry was looked for, except any that an order of spins or orbitals brings, so the crystal may be unstable against one.", "The hull is built from a list of measured and predicted phases of these elements, in the same method. Most of those were relaxed by a learned potential and then loosely by DFT, which in a few left the potential's cell as it was.", "The density takes Pm's mass number as 145.", "A label such as K1 counts that element's sites, in the structure's order.", "The formation energy is relative to bcc K, double hcp Pm, hcp Y (ferromagnetic in r²SCAN+rVV10, unlike the real metal; the moments lower that metal by about 40 meV per Y atom) and orthorhombic S₈.", "Our list of phases has no other structure of this formula, so none was compared.", "Pm is calculated as trivalent, with its 4f electrons held in the core, so their moment and levels are left out. Its PAW file is pslibrary's, regenerated with an added f projector that was set by agreement with VASP.", "Holding 4f in the core leaves false steps in formation energy from one lanthanide to the next. The energy above the hull mostly cancels these steps. A frozen 4f shell overstates the lanthanides' contraction. In our r²SCAN tests against measured cells, insulators' volumes were typically 2% too large with Pr or Nd and 1 to 2% too small with Dy to Tm, against 0.5% too large with Y, La or Lu.", "Promethium has no stable isotope, so this crystal is radioactive.", "The gap in r²SCAN+rVV10 is usually too narrow, but the 4f levels that are left out, above all Pr's and Tb's, can really lie inside a wide gap, and make the real one narrower still."], "values": {"formation_energy_eV_per_atom": -2.19, "energy_above_hull_meV_per_atom": 2, "band_gap_eV": 2.62, "gap_is_direct": false, "least_direct_gap_eV": 2.98, "density_g_per_cm3": 3.37, "volume_Å3_per_atom": 26.0, "magnetic_order_without_4f_moments": "none", "dimensions_of_bonding": 3, "is_polar": false, "nearest_neighbours_Å": {"Y–S": 2.76, "Pm–S": 2.82, "K–S": 3.14}, "neighbours": {"K1": "6 S (2 at 3.14 and 4 at 3.19 Å) [KS₆ octahedron, angles 79 to 101°]", "K2": "6 S (2 at 3.15, 2 at 3.18 and 2 at 3.19 Å) [KS₆ octahedron, angles 79 to 101°]", "Pm": "6 S at 2.82 Å [PmS₆ octahedron, angles 86 to 94°]", "Y": "6 S (2 at 2.76 and 4 at 2.77 Å) [YS₆ octahedron, angles 85 to 93°]", "S1": "2 Y at 2.77 Å, 1 Pm at 2.82 Å and 3 K (1 at 3.14 and 2 at 3.18 Å)", "S2": "2 Y at 2.76 and 2.77 Å, 1 Pm at 2.82 Å and 3 K (1 at 3.15 and 2 at 3.19 Å)"}, "lowest_mixture_of_other_formulas": [{"formula": "KYS2", "space_group": "R-3m", "share_of_atoms": 0.667, "formation_energy_eV_per_atom": -2.206, "structure_is_from": "the Materials Project"}, {"formula": "KPmS2", "space_group": "R-3m", "share_of_atoms": 0.333, "formation_energy_eV_per_atom": -2.164, "structure_is_by_analogy": true}], "energy_above_that_mixture_meV_per_atom": 2}, "structure": {"cell": {"a": 7.038, "b": 12.192, "c": 7.643, "beta": 107.89}, "sites": [["K", "2a", 0, 0, 0], ["K", "4g", 0, 0.3344, 0], ["Pm", "2d", 0, 0.5, 0.5], ["Y", "4h", 0, 0.1668, 0.5], ["S", "4i", 0.2287, 0, 0.7059], ["S", "8j", 0.2387, 0.3301, 0.7062]], "relaxed_in": "r²SCAN+rVV10", "before_relaxation": {"source": "a calculated one from the Alexandria database", "space_group": "C2/m", "cell": {"a": 7.089, "b": 12.278, "c": 7.75, "beta": 107.76}, "sites": [["K", "2a", 0, 0, 0], ["K", "4g", 0, 0.3339, 0], ["Pm", "2d", 0, 0.5, 0.5], ["Y", "4h", 0, 0.1667, 0.5], ["S", "4i", 0.2284, 0, 0.7035], ["S", "8j", 0.2376, 0.3303, 0.7034]]}}, "notes_on_the_results": {"notes": ["Through its 6 S, Pm shares edges with 6 Y. Through its 6 S, Y shares edges with 3 Pm and 3 Y. That count leaves out K.", "No moments survive from a start with parallel spins.", "The band gap is indirect, from Γ to the zone-boundary point k = (0, 1, 0). The least direct gap lies at a point near k = (0, 0.89, 0). Here k is in the reciprocal axes of the conventional cell."], "on_the_method": {"known_error": "On compounds with a large volume per atom in our tests, it missed measured formation enthalpies by 0.06 eV per atom and volumes by 1.7% on average. Its competing phases and elements may have used any of our builds. Put on one zero, their energies agreed within 0.13 meV per atom in nine of ten, but about one magnetic run in fifty ended in another state."}}, "run_times": {"relaxation_and_ground_state": ["The learned potential PET-OMat, first guess at the structure, which DFT may not use (12 atoms): 11 s on 4 vCPUs (AMD EPYC).", "Our DFT code, r²SCAN+rVV10 single point (12 atoms, 32 k-points, spin-polarised): 22 s on 4 vCPUs (Intel Xeon).", "Our DFT code, r²SCAN+rVV10 single point (12 atoms, 135 k-points): 12 s on 16 vCPUs (Intel Xeon).", "Our DFT code, r²SCAN+rVV10 relaxation (12 atoms, 32 k-points, 5 steps): 20 s on 16 vCPUs (Intel Xeon).", "Our DFT code, r²SCAN+rVV10 single point with band energies (12 atoms, 40 k-points, bands at 77 k-points): 9 s on 16 vCPUs (Intel Xeon).", "Our DFT code, r²SCAN+rVV10 single point with band energies, 2 runs (12 atoms, 40 k-points): 14 s (bands at 17 k-points) and 19 s (bands at 18 k-points) on 4 vCPUs (Intel Xeon).", "Together these used 15 vCPU-minutes."]}}